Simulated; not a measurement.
{"formula": "ZnCrN2", "space_group": "I-42d", "property": "magnetocrystalline anisotropy and orbital moments", "method": {"name": "r²SCAN with spin–orbit coupling, by second variation with a local stand-in for r²SCAN's exchange–correlation kernel in the spins' response", "program": "dft", "known_error": "On 20 ferromagnetic metals in our tests, given their measured structures and orders, it had the measured easy direction for 15 and the anisotropy constant within a factor of two for 10, but another order can reverse its sign."}, "notes": ["Orbital moments are means over a site's atoms, within atomic spheres, in second variation, and positive where parallel to the atom's spin.", "The finest k-mesh has 11,664 points, with 61 empty bands and a smearing of 0.1 eV.", "The anisotropy is for 0 K, and includes the dipolar energy. We haven't tested the orbital moments against measurements.", "The remaining notes are on the crystal's structure and ground state.", "r²SCAN can give a metal moments that are too large, or that the real one lacks, and can choose the wrong order."], "caution": "Some of these results are doubtful; see the notes after them.", "structure": {"cell": {"a": 4.48, "c": 8.92}, "sites": [["Zn", "4a", 0, 0, 0], ["Cr", "4b", 0, 0, 0.5], ["N", "8d", 0.2828, 0.25, 0.125]], "relaxed_in": "r²SCAN", "starting_structure": "a calculated one from the Alexandria database"}, "values": {"anisotropy_constant_MJ_per_m3": -0.28, "anisotropy_energy_meV_per_magnetic_atom": -0.079, "easy_plane_at_right_angles_to": "c", "direction_is_clear_of_the_k_point_error": true, "field_that_turns_it_out_of_the_plane_T": 1.4, "spin_magnetisation_T": 0.52, "orbital_moments_μB": {"spins along c": {"Cr": -0.019}, "spins along a": {"Cr": -0.023}}}, "ground_state": {"method": "r²SCAN", "program": "dft", "energy_above_hull_meV_per_atom": 56, "magnetic_order": "ferromagnetic"}, "notes_on_the_results": {"notes": ["Spin–orbit coupling is added to the collinear state by second variation. In r²SCAN the spin moments within atomic spheres are Cr 1.69, N −0.08 μB.", "The spins lie in the plane at right angles to c. Along c they cost 0.079 meV per magnetic atom more, so K = −0.284 MJ/m³, to within about 0.017 from the k-points and their smearing.", "In meV per magnetic atom, the energy along a less that along c is made of −0.084 from spin–orbit coupling in second variation and +0.004 from the dipolar fields of every atom's moment (without a sample's shape). Half the change in each element's spin–orbit energy is Zn −0.007, Cr −0.078, N +0.001. That splits what two elements cause together equally between them, and would add up to the first part if second order were exact.", "As a magnet it has no easy axis, and so no magnetic hardness.", "The DFT code's own check of how the spins respond is poor here, so second variation may be far off a self-consistent result.", "The remaining notes are on the crystal's structure and ground state.", "The ground state's bands, in r²SCAN, touch or overlap only slightly, and that functional can close a real gap."]}, "run_times": {"this_property": ["r²SCAN single point with force-theorem magnetic anisotropy (8 atoms, 432 k-points, spin-polarised): 2.6 min on 4 vCPUs (Intel Xeon).", "r²SCAN single point with force-theorem magnetic anisotropy, 2 runs (8 atoms, 432 k-points, spin-polarised): 1.8 min (3,456-point k-mesh for the non-self-consistent bands) and 4.3 min (11,664-point k-mesh for the non-self-consistent bands) on 16 vCPUs (Intel Xeon).", "pymatgen, Ewald sums of magnetic dipoles: 1 s on 4 vCPUs (AMD EPYC).", "Together these used 1.8 vCPU-hours."]}}